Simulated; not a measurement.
{"formula": "AgBCl4", "space_group": "P-42c", "property": "relaxed structure and formation energy", "method": {"name": "r²SCAN+rVV10", "program": "dft"}, "notes": ["The hull is built from a list of measured and predicted phases of these elements, in the same method. Most of those were relaxed by a learned potential and then loosely by DFT, which in a few left the potential's cell as it was.", "In our tests the cohesive energies of 22 transition metals missed by 0.4 eV per atom on average, and a compound carries its elements' errors in proportion.", "The formation energy is relative to fcc Ag, α-rhombohedral B and Cl₂ molecules.", "Our list of phases has no other structure of this formula, so none was compared.", "r²SCAN+rVV10 puts Cu's and Ag's filled d levels too high, so such a compound's gap is typically 1 to 2 eV too narrow, and can close."], "structure": {"cell": {"a": 5.616, "c": 9.768}, "sites": [["Ag", "2e", 0, 0, 0], ["B", "2b", 0.5, 0, 0.25], ["Cl", "8n", 0.205, 0.3173, 0.6434]], "relaxed_in": "r²SCAN+rVV10", "before_relaxation": {"source": "a calculated one, made by putting other elements into a structure from the Materials Project or the Crystallography Open Database and relaxing it with the learned potential PET-OMat", "space_group": "P-42c", "cell": {"a": 5.968, "c": 9.587}, "sites": [["Ag", "2e", 0, 0, 0], ["B", "2b", 0.5, 0, 0.25], ["Cl", "8n", 0.1892, 0.3242, 0.6401]]}}, "values": {"formation_energy_eV_per_atom": -0.949, "energy_above_hull_meV_per_atom": 57, "cohesive_energy_eV_per_atom": 3.4, "band_gap_eV": 4.2, "gap_is_direct": false, "least_direct_gap_eV": 4.39, "density_g_per_cm3": 2.81, "volume_Å3_per_atom": 25.67, "magnetic_order": "none", "dimensions_of_bonding": 3, "is_polar": false, "nearest_neighbours_Å": {"B–Cl": 1.86, "Ag–Cl": 2.54}, "neighbours": {"Ag": "4 Cl at 2.54 Å [AgCl₄ tetrahedron]", "B": "4 Cl at 1.86 Å", "Cl": "1 B at 1.86 Å and 1 Ag at 2.54 Å (B–Cl–Ag 115°)"}, "lowest_mixture_of_other_formulas": [{"formula": "BCl3", "space_group": "P6_3/m", "share_of_atoms": 0.667, "formation_energy_eV_per_atom": -1.172, "structure_is_from": "the Materials Project"}, {"formula": "AgCl", "space_group": "Fm-3m", "share_of_atoms": 0.333, "formation_energy_eV_per_atom": -0.673, "structure_is_from": "the Materials Project"}], "energy_above_that_mixture_meV_per_atom": 57}, "notes_on_the_results": {"notes": ["DFT reaches this structure both by itself and after a learned potential has taken the relaxation's first steps. No distortion of lower symmetry was looked for, except any that an order of spins or orbitals brings, so the crystal may be unstable against one.", "Through its 4 Cl, Ag shares corners with 4 B. Through its 4 Cl, B shares corners with 4 Ag.", "No moments survive from a start with parallel spins.", "The band gap is indirect, from M to Γ. The least direct gap lies at Γ."], "on_the_method": {"known_error": "On compounds with a large volume per atom in our tests, it missed measured formation enthalpies by 0.06 eV per atom and volumes by 1.7% on average. Its competing phases and elements may have used any of our builds. Put on one zero, their energies agreed within 0.13 meV per atom in nine of ten, but about one magnetic run in fifty ended in another state."}}, "run_times": {"relaxation_and_ground_state": ["The learned potential PET-MAD, first guess at the structure, which DFT may not use (12 atoms): 10 s on 4 vCPUs (AMD EPYC).", "r²SCAN+rVV10 single point, 3 runs (12 atoms): from 23 s (36 k-points, spin-polarised) to 25 s (128 k-points) on 4 vCPUs (Intel Xeon), summing to 72 s.", "r²SCAN+rVV10 relaxation, 3 runs (12 atoms): from 14 s (36 k-points, 2 steps) to 36 s (36 k-points, 9 steps) on 4 vCPUs (Intel Xeon), summing to 75 s.", "r²SCAN+rVV10 single point with band energies (12 atoms, 36 k-points, bands at 43 k-points): 15 s on 16 vCPUs (Intel Xeon).", "r²SCAN+rVV10 single point with band energies (12 atoms, 36 k-points, bands at 6 k-points): 14 s on 4 vCPUs (Intel Xeon).", "Together these used 15 vCPU-minutes."]}}